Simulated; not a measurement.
{"formula": "K2UBr6", "space_group": "P-31m", "property": "Bader charges", "method": {"name": "r²SCAN+rVV10, with Bader's analysis of the density", "program": "our DFT code", "known_error": "In our tests on over 100 crystals, our DFT code's and VASP's mean charges of an element differed by 0.01 e in the median, and by about 0.3 e at most, in perchlorates, where our DFT code's match a calculation with all the electrons."}, "notes": ["A Bader charge is not an oxidation state: in a salt it's usually smaller, and in an alloy it also counts how the atoms share the space.", "Our own script averages the atoms' charges, and gives any maximum of the density on a bond between two like atoms of a non-metal or metalloid to those atoms.", "The values leave out spin–orbit coupling.", "The remaining notes are on the crystal's structure and ground state.", "A partly filled 5f shell has several states in r²SCAN, and a calculation can end in one that is up to 0.1 eV per atom above the lowest, with another gap and another ranking of the magnetic orders.", "The ground state's moments on uranium are the spins alone, without the orbital moments that spin–orbit coupling brings. The real moments on uranium, and their order, may be quite different, or they may vanish.", "r²SCAN puts the filled 5f levels of uranium too high and the empty ones too low, so the real gap may be much wider than r²SCAN's, as it was by 1.5 to 2 eV in our tests of three dioxides.", "The ground state's two gaps alone don't show whether spin–orbit coupling has inverted the bands.", "With spin–orbit coupling a gap in r²SCAN+rVV10 is usually too narrow, unless the bands are inverted, so it needn't be nearer the real one than the gap without.", "r²SCAN+rVV10 can choose the wrong magnetic order, or give one to a crystal that really has none."], "caution": "The crystal's structure or ground state is in some doubt; see the notes after the results.", "values": {"mean_charges_e": {"K": 0.85, "U": 2.23, "Br": -0.65}, "mean_basin_volumes_Å3": {"K": 22.1, "U": 20.1, "Br": 43.1}}, "structure": {"cell": {"a": 7.924, "c": 6.39}, "sites": [["K", "2c", "1/3", "2/3", 0], ["U", "1a", 0, 0, 0], ["Br", "6k", 0.2883, 0, 0.2508]], "relaxed_in": "r²SCAN+rVV10", "starting_structure": "a calculated one, made by putting other elements into a structure from the Materials Project or the Crystallography Open Database and relaxing it with the learned potential PET-OMat"}, "ground_state": {"method": "r²SCAN+rVV10", "program": "our DFT code", "energy_above_hull_meV_per_atom": 49, "magnetic_order": "ferromagnetic", "kind_of_order_is_decided_in_this_method": false}, "notes_on_the_results": {"notes": ["The basins leave out 7% of the cell, where the density is under 0.001 electrons per bohr³.", "The remaining notes are on the crystal's structure and ground state.", "The crystal lies 49 meV per atom above another structure of this formula, one from Alexandria in space group P2_1/c.", "The magnetic order is undecided, since the lowest states are too close to rank with confidence.", "The gap depends on the order: in r²SCAN+rVV10 and on the same k-points, another state, with opposed spins and no net moment, has a gap that is 0.06 eV wider."]}, "run_times": {"this_property": ["Our DFT code, r²SCAN+rVV10 single point with Bader charges (9 atoms, 192 k-points, spin-polarised): 27 s on 16 vCPUs (Intel Xeon)."]}}